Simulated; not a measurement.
{"formula": "PbPdIrO6", "space_group": "P-31c", "property": "magnetic ground state among collinear orders", "method": {"name": "r²SCAN", "program": "dft", "known_error": "On insulators without a U in our tests, it told rightly whether a magnet has a net moment or is an antiferromagnet in 124 of 135, missed measured ordered moments by 0.4 μB on average, and gave an order to 9 of 22 that really have none. Its competing phases and elements may have used any of our builds. Put on one zero, their energies agreed within 0.13 meV per atom in nine of ten, but about one magnetic run in fifty ended in another state."}, "notes": ["The moments are spins alone, and a site's is that within a sphere whose radius is about 0.4 of its atom's shortest bond. That holds only a third to three quarters of a 4d or 5d ion's spin.", "The values with spin–orbit coupling rest on a further run, with no atom moved and the spins started along c. All the others leave it out.", "With spin–orbit coupling a gap in r²SCAN is usually too narrow, so it needn't be nearer the real one than the gap without.", "The magnetic orders were compared without spin–orbit coupling, which is strong on Ir, and can change which is lowest."], "caution": "Some of these results are doubtful; see the notes after them.", "values": {"magnetic_order": "antiferromagnetic", "kind_of_order_is_decided_in_this_method": true, "net_moment_μB_per_formula_unit": 0.0, "site_moments_μB": {"Pd": [0.05, -0.05], "Ir": [0.92, -0.92], "O": [0.17, -0.17]}, "with_spin_orbit": {"sizes_of_spin_moments_μB": {"Ir": 0.79, "O": 0.15}}, "without_it_on_the_same_k_points": {"sizes_of_spin_moments_μB": {"Ir": 0.92, "O": 0.17}}, "list_of_orders": [{"order": "the ground state's order (spins opposed in none of the Ir–Ir pairs at 5.24 Å and all at 5.85 Å)", "energy_meV_per_magnetic_atom": -33}, {"order": "spins opposed in none of the Ir–Ir pairs at 5.24 Å and half at 5.85 Å", "energy_meV_per_magnetic_atom": -9.7}, {"order": "spins opposed in 2/3 of the Ir–Ir pairs at 5.24 Å and 1/3 at 5.85 Å", "energy_meV_per_magnetic_atom": -8.3}, {"order": "parallel spins", "energy_meV_per_magnetic_atom": 0}]}, "structure": {"cell": {"a": 5.23, "c": 10.243}, "sites": [["Pb", "2b", 0, 0, 0], ["Pd", "2c", "1/3", "2/3", 0.25], ["Ir", "2d", "2/3", "1/3", 0.25], ["O", "12i", 0.0085, 0.3757, 0.6459]], "relaxed_in": "r²SCAN", "starting_structure": "a calculated one from the Alexandria database"}, "ground_state": {"method": "r²SCAN", "program": "dft", "energy_above_hull_meV_per_atom": 51}, "notes_on_the_results": {"notes": ["By their coarse meshes of k-points, the list's energies can be several meV off.", "Spins are parallel out to 5.23 Å, and opposed in all of the Ir–Ir pairs at 5.95 Å and in all at 7.92 Å. The spins form alternating (001) layers, 5.1 Å apart.", "This is the lowest state found from 14 collinear starts. The list's distances and energies, per Ir, are from rougher runs with fewer k-points, on the structure relaxed from parallel spins. With the two compared states relaxed and with the full k-points, this state lies 43 meV per Ir below parallel spins. The list leaves out further states, from +2.8 up.", "Without a U, the gap in r²SCAN of a compound with moments on an open d shell can be several times too narrow."]}}